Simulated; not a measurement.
{"formula": "Tb3ONSe2", "space_group": "C2/m", "property": "point defect", "of": {"defect": "As on Se's site", "site": ["Se", "4i", 0.3702, 0, 0.5289]}, "method": {"name": "HSE06 supercell at one k-point, with the atoms held where r²SCAN left them after a search in PBEsol, and corrected for its size", "program": "VASP 6.6.1, with our DFT code for the band gap and the permittivities, and pydefect 0.10.1 for the correction", "known_error": "Only two deep acceptors' levels were checked, which were 0.06 and 0.13 eV deeper than measured; it binds localised holes less deeply than our study in r²SCAN, by up to 2 eV in the widest gaps."}, "notes": ["Only the nearest neighbours are listed, so longer bonds may be left out.", "The remaining notes are on the crystal's structure and ground state.", "Tb is calculated as trivalent, with its 4f electrons held in the core, so their moment and levels are left out. Its PAW file is pslibrary's, regenerated with an added f projector that was set by agreement with VASP.", "Tb's filled 4f level can really lie above the anions' bands, and narrow the gap greatly.", "The gap in r²SCAN is usually too narrow, unless a real 4f level lies inside it."], "caution": "Some of these results are doubtful; see the notes after them.", "values": {"host_band_gap_eV": 2.94, "stable_charges": [2, 1, 0, -1], "transition_levels": [{"charges": "+2/+1", "above_valence_band_eV": 0.04, "below_conduction_band_eV": 2.9}, {"charges": "+1/0", "above_valence_band_eV": 1.13, "below_conduction_band_eV": 1.8}, {"charges": "0/-1", "above_valence_band_eV": 1.21, "below_conduction_band_eV": 1.73}]}, "structure": {"cell": {"a": 15.548, "b": 3.914, "c": 9.753, "beta": 98.17}, "sites": [["Tb", "4i", 0.0476, 0, 0.2586], ["Tb", "4i", 0.1943, 0, 0.675], ["Tb", "4i", 0.3926, 0, 0.0555], ["O", "4i", 0.4627, 0, 0.8623], ["N", "4i", 0.0952, 0, 0.811], ["Se", "4i", 0.2141, 0, 0.1497], ["Se", "4i", 0.3702, 0, 0.5289]], "relaxed_in": "r²SCAN", "starting_structure": "a calculated one from the Materials Project"}, "ground_state": {"method": "r²SCAN", "program": "our DFT code", "energy_above_hull_meV_per_atom": 2, "magnetic_order_without_4f_moments": "none"}, "notes_on_the_results": {"notes": ["Charges from +3 to −1 were calculated, in a supercell of 56 atoms whose images lie 9.7 Å apart. There, at one mean-value k-point, away from Γ, VASP relaxed 17 defect structures with PBEsol, and then, with r²SCAN, the best at each charge that the defect held. A relaxation stops, often at its first step in the second functional, once it is predicted to gain under 4 meV more in the first or 8 meV in the second, and that gain is counted. One that runs out of steps may have up to 50 meV left. The size correction (after Kumagai and Oba) uses a static permittivity of 13.0 to 16.6 by axis. Of two sites it is on the one that is lowest at a charge of −1, by 0.05 eV in PBEsol. Its other charges were started only there, and on another site its levels may differ.", "VASP then ran HSE06 on six of the defect's structures and on the perfect cell, with the atoms held. Those are the states that were stable in r²SCAN or might become so, and the hybrid hasn't tested any other charge. The valence-band top is the perfect cell's highest level, moved by r²SCAN's step from its k-point to the true top, and the gap of 2.9 eV is HSE06's by our DFT code. The 4f electrons of Tb are held in the core, so any band edge, level or trapping that they would bring is left out.", "As the Fermi level rises through the gap, the defect's charge goes from +2 to +1, then 0, then −1. (+2/+1) lies 0.04 eV above the valence-band top and 2.90 eV below the conduction-band bottom. (+1/0) lies 1.13 eV above the valence-band top and 1.80 eV below the conduction-band bottom. (0/−1) lies 1.21 eV above the valence-band top and 1.73 eV below the conduction-band bottom.", "Counting from the valence-band top, the study from r²SCAN's energies, in the same gap, has (+2/+1) at 0.07 eV; (+1/0) unsettled at 0.88 eV; (0/−1) at 1.16 eV. That study's energy at a charge of 0 isn't plain r²SCAN's, whose self-interaction tends to spread a carrier. The trapped hole's energy is taken from its orbital, as calculated in the same structure without that carrier. Not all of that study's levels are settled.", "At a charge of −1, it has 5 Tb at 2.81 to 3.32 Å and 1 O at 3.40 Å, where Se had 5 Tb at 2.87 to 3.26 Å and 1 O at 3.36 Å. At a charge of 0, with one unpaired electron and 59% of the atoms' spin on one As, it has 4 Tb at 2.92 to 3.01 Å and 1 O at 3.42 Å, where Se had 5 Tb at 2.87 to 3.26 Å and 1 O at 3.36 Å (of which 1 Tb is now 3.76 Å away), and lies 0.4 Å off the site. At a charge of +1, it has 1 Se at 2.55 Å, 4 Tb at 3.02 to 3.06 Å and 1 O at 3.46 Å, where Se had 5 Tb at 2.87 to 3.26 Å and 1 O at 3.36 Å (of which 1 Tb is now 4.29 Å away), and lies 0.9 Å off the site. At a charge of +2, with one unpaired electron and 41% of the atoms' spin on one As, it has 1 Se at 2.45 Å, 2 Tb at 3.09 Å and 1 O at 3.47 Å, where Se had 5 Tb at 2.87 to 3.26 Å and 1 O at 3.36 Å (of which 3 Tb are now 3.13 to 4.27 Å away), and lies 0.9 Å off the site, and one Se atom has moved 0.8 Å towards the defect's site.", "With self-interaction taken out, the study in r²SCAN traps a hole 1.16 eV from the valence-band top, at a charge of 0. Methods can differ by half an eV or more on such a carrier, even on one structure.", "A real Tb ion may take a hole itself, and turn tetravalent, so a state or level that has holes on other atoms may not be real. That near the valence-band top, and at so high a charge, (+2/+1) may not lie in the gap at all, given the error of the correction for the cell's size.", "The charge 0 is stable by only 0.04 eV, which is within this method's error, so it may not be stable at all. HSE06 often makes so wide a gap too narrow, by a few tenths of an eV or, in the widest, by over 2 eV, so levels may lie further from one edge or both than is given, and one just inside the true gap may be missed."]}, "run_times": {"this_property": ["Our DFT code, r²SCAN single point (14 atoms, 36 k-points): 11 s on 4 vCPUs (AMD EPYC).", "Our DFT code, HSE06 single point with band energies (14 atoms, 36 k-points, bands at 2 k-points): 2.6 min on 16 vCPUs (AMD EPYC).", "Our DFT code, r²SCAN single point with band energies (14 atoms, 81 k-points, bands at 4 k-points): 24 s on 4 vCPUs (AMD EPYC).", "Our DFT code, r²SCAN DFPT Γ-point phonons, permittivity and Born charges with their ground state (14 atoms, 60 k-points, 768-point k-mesh for the field's response in a reduced basis): 24 min on 16 vCPUs (AMD EPYC).", "pydefect, finite-size charge corrections, 28 runs: 2 to 4 s each on 4 vCPUs, summing to 71 s.", "Its runs, timed or not, include those on the perfect crystal, and the semilocal search for the defect's structures."]}}